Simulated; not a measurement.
{"formula": "SrTiO3", "space_group": "Pm-3m", "property": "point defect", "of": {"defect": "Ru on Sr's site"}, "method": {"name": "HSE06 supercell at one k-point, with the atoms relaxed from where r²SCAN left them after a search in PBEsol, and corrected for its size", "program": "VASP 6.6.1, with our DFT code for the band gap and the permittivities, and pydefect 0.10.1 for the correction", "known_error": "Twelve levels of V to Ni in five semiconductors, none an oxide or halide, lay 0.2 eV too near the valence band on average and up to 0.75; those tests had no relaxation in the hybrid and no 4d or 5d guest. This method failed a later check on impurities of many sorts, though it would have passed without the cases in Ge. It missed 11 of 52 measured levels, and we allowed at most a fifth. With each missed one put at a band edge, it was off by 17% of the gap on average, and a guess of mid-gap by 24%. That leaves out 54 more, which it hadn't settled or hadn't been run for. Of the 33 in hosts other than Ge it missed 2, and was off by 9%, against that guess's 24%."}, "notes": ["Charges from +4 to −2 were calculated, in a supercell of 60 atoms whose images lie 9.6 Å apart. There, at one mean-value k-point, away from Γ, VASP relaxed 33 defect structures with PBEsol, and then, with r²SCAN, the best at each charge that the defect held. A relaxation stops, often at its first step in the second functional, once it is predicted to gain under 4 meV more in the first or 8 meV in the second, and that gain is counted. One that runs out of steps may have up to 50 meV left. The size correction (after Kumagai and Oba) uses a static permittivity taken as over 200. In our DFT code's perturbation theory with r²SCAN a polar vibration is imaginary, at 87i cm⁻¹, so the crystal has no static permittivity of its own, and that vibration is taken as real and very soft.", "Each charge's spin was chosen at a k-point that splits degenerate levels, and in PBEsol unless another came close there, so a higher one may be the true one. An electron that might trap itself beside it wasn't sought. Only the nearest neighbours are listed, so longer bonds may be left out.", "The remaining notes are on the crystal's structure and ground state.", "The gap in r²SCAN is typically 20 to 30% too narrow, by our tests."], "caution": "Some of these results are doubtful; see the notes after them.", "values": {"host_band_gap_eV": 3.34, "stable_charges": [4, 3, 2, 1, 0, -1, -2], "transition_levels": [{"charges": "+4/+3", "above_valence_band_eV": 0.36, "below_conduction_band_eV": 2.98}, {"charges": "+3/+2", "above_valence_band_eV": 0.87, "below_conduction_band_eV": 2.47}, {"charges": "+2/+1", "above_valence_band_eV": 1.65, "below_conduction_band_eV": 1.69}, {"charges": "+1/0", "above_valence_band_eV": 2.24, "below_conduction_band_eV": 1.09}, {"charges": "0/-1", "above_valence_band_eV": 3.27, "below_conduction_band_eV": 0.07}, {"charges": "-1/-2", "above_valence_band_eV": 3.32, "below_conduction_band_eV": 0.02}], "capture_of_a_carrier": {"charge_before": 2, "captures": "electron", "zero_phonon_line_eV": 1.69, "relaxation_energy_eV": 0.95, "mean_phonon_energy_meV": 73, "huang_rhys_factor": null, "classical_barrier_to_nonradiative_capture_eV": 0.14, "emission_peak_if_radiative_eV": 0.74, "emission_width_at_300_K_eV": 0.66}}, "structure": {"cell": {"a": 3.907}, "sites": [["Sr", "1a", 0, 0, 0], ["Ti", "1b", 0.5, 0.5, 0.5], ["O", "3c", 0, 0.5, 0.5]], "relaxed_in": "r²SCAN", "starting_structure": "a measured one from the Crystallography Open Database"}, "ground_state": {"method": "r²SCAN", "program": "our DFT code", "energy_above_hull_meV_per_atom": 0, "magnetic_order": "none"}, "notes_on_the_results": {"notes": ["The perfect crystal gains by a distortion that a defect or a carrier set off in the larger supercell, so it is probably unstable at 0 K, and these numbers are for the undistorted form.", "VASP then relaxed the perfect cell and seven of the defect's structures in HSE06, on the same lattice. The perfect cell's atoms hardly moved. The valence-band top is the perfect cell's highest level, moved by r²SCAN's step from its k-point to the true top, and the gap of 3.3 eV is HSE06's by our DFT code.", "With r²SCAN, VASP also ran the states that are stable or nearly so in a larger supercell, of 130 atoms whose images lie 12.4 Å apart, but at a charge of −1, a distortion arises there by which the perfect crystal itself gains 0.06 eV. In that cell the formation energy differs from the first cell's by roughly −0.1 eV at a charge of 0, −0.2 eV at a charge of +2, −0.3 eV at a charge of +4, −0.2 eV at a charge of −2, −0.1 eV at a charge of −1, −0.1 eV at a charge of +1 and −0.1 eV at a charge of +3. That includes the effect of the cell's size, and where a state distorts the crystal, it is counted from the perfect crystal with that distortion. All these states keep the first cell's energies, which are less sure than usual, and the undistorted crystal is probably unstable at 0 K.", "As the Fermi level rises through the gap, the defect's charge goes from +4 to +3, then +2, then +1, then 0, then −1, then −2. (+4/+3) lies 0.36 eV above the valence-band top and 2.98 eV below the conduction-band bottom. (+3/+2) lies 0.87 eV above the valence-band top and 2.47 eV below the conduction-band bottom. (+2/+1) lies 1.65 eV above the valence-band top and 1.69 eV below the conduction-band bottom. (+1/0) lies 2.24 eV above the valence-band top and 1.09 eV below the conduction-band bottom. (0/−1) lies 3.27 eV above the valence-band top and 0.07 eV below the conduction-band bottom. (−1/−2) lies 3.32 eV above the valence-band top and 0.02 eV below the conduction-band bottom.", "Counting from the valence-band top, the study from r²SCAN's energies, in the same gap, has (+4/+3) at 0.73 eV; (+3/+2) at 1.17 eV; (+2/+1) at 1.77 eV; (+1/0) at 2.22 eV; (0/−2) at 3.21 eV.", "At a charge of 0, it has 5 O at 1.98 to 2.14 Å, where Sr had 12 O at 2.76 Å (of which 7 O are now 3.21 to 3.83 Å away), and lies 1.1 Å off the site. At a charge of −1, with one unpaired electron and 83% of the atoms' spin on one Ru, it has 4 O at 2.04 to 2.12 Å, where Sr had 12 O at 2.76 Å (of which 8 O are now 3.26 to 4.13 Å away), and lies 1.5 Å off the site. At a charge of +1, with one unpaired electron and 91% of the atoms' spin on one Ru, it has 5 O at 1.89 to 2.09 Å, where Sr had 12 O at 2.76 Å (of which 7 O are now 3.12 to 3.77 Å away), and lies 1.0 Å off the site. At a charge of −2, it has 4 O at 2.09 Å, where Sr had 12 O at 2.76 Å (of which 8 O are now 3.35 to 4.20 Å away), and lies 1.6 Å off the site. At a charge of +2, with two unpaired electrons and 84% of the atoms' spin on one Ru, it has 5 O at 1.90 to 2.05 Å, where Sr had 12 O at 2.76 Å (of which 7 O are now 3.20 to 3.75 Å away), and lies 1.0 Å off the site.", "The defect's own relaxation in HSE06 gained 0.10 eV at +4, 0.08 eV at +3, 0.06 eV at +2, 0.07 eV at +1, 0.04 eV at 0, 0.05 eV at −1 and 0.06 eV at −2.", "At a charge of +2 the defect can capture an electron from the conduction-band bottom, which frees 1.69 eV. The atoms then move, by 13.2 amu^½ Å in mass-weighted distance, and give 0.95 eV to phonons, so the emission peaks at 0.74 eV. Of that relaxation, 0.37 eV is the correction for the cell's size, mostly for the ions' polarisation beyond it. The motion and its forces are only those within the cell. By the forces that set off that motion, the phonons' mean energy is 73 meV, and so the Huang–Rhys factor is 13. That makes the band 0.62 eV wide at half its height in the cold, and 0.66 eV at 300 K. The two states' parabolas cross 0.14 eV up, which is the classical barrier to capture without light. Any error in HSE06's gap passes into these energies. Stiff modes rule the phonons' mean energy, and far softer ones the atoms' motion, so that Huang–Rhys factor can't be trusted. This isn't the light of a transition within Ru's own d or f shells, which wasn't calculated. In our one test, HSE06 put the emission of C in GaN 0.6 eV too low.", "Where Ru has a partly filled d or f shell, its levels are less sure, since its starting structures and spins come from semilocal functionals, and a hybrid too can misplace such a shell. That near the conduction-band bottom, and at so high a charge, (−1/−2) may not lie in the gap at all, given the error of the correction for the cell's size.", "In r²SCAN another spin lay about as low at a charge of +4 and +2. The hybrid may not have been run with that spin, so such a charge may be more stable than it seems here.", "The charge −1 is stable by only 0.02 eV, which is within this method's error, so it may not be stable at all. In such a compound of Ti, HSE06's gap may be too wide as well as too narrow, and the levels' depths err with it.", "The functionals r²SCAN, HSE06 and DD-RSH-CAM agree that this defect can turn positive (a donor level) or negative (an acceptor level), but not on its charges: in r²SCAN it is stable at a charge of +4, +3, +2, +1, 0 and −2; in HSE06 and DD-RSH-CAM at +4, +3, +2, +1, 0, −1 and −2. A level counts here however deep it is, and needn't dope the crystal. Further charges may be stable in r²SCAN and DD-RSH-CAM. Of the levels that can be compared, (+3/+2) differs most: r²SCAN, HSE06 and DD-RSH-CAM put it 35%, 26% and 19% of the way up their gaps, and differ by 16% of the gap. These results aren't independent: each hybrid starts from r²SCAN's structures and spins and tries no other charge, and r²SCAN takes HSE06's band edges.", "Across a series of dopants on Sr's site in this crystal, r²SCAN, HSE06 and DD-RSH-CAM mostly agree on the trend of the levels that all three give as values. Among 10 dopants, 25 pairs of those levels have the same charges and lie at least 5% of the gap apart in some functional, and all three put 23 of these pairs in the same order. That leaves out any level that one of them doesn't settle, on which they may agree less. On whether a dopant can turn positive, negative, both or neither anywhere in the gap, they agree for 6 of the 7 whose stable charges all three give."]}, "run_times": {"this_property": ["Our DFT code, r²SCAN single point (5 atoms, 128 k-points): 6 s on 4 vCPUs (Intel Xeon Platinum 8259CL).", "Our DFT code, HSE06 single point (5 atoms, 128 k-points): 5 s on 16 vCPUs (AMD EPYC).", "Our DFT code, r²SCAN single point with band energies (5 atoms, 500 k-points, bands at 4 k-points): 4 s on 4 vCPUs (AMD EPYC).", "Our DFT code, r²SCAN DFPT Γ-point phonons, permittivity and Born charges with their ground state (5 atoms, 256 k-points, further k-points of its own for the field's response): 16 s on 4 vCPUs (Intel Xeon 6975P-C).", "pydefect, finite-size charge corrections, 50 runs: 2 to 4 s each on 4 vCPUs, summing to 1.9 min.", "Its runs, timed or not, include those on the perfect crystal, and the semilocal search for the defect's structures."]}}